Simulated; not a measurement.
{"series": "Selective deposition: a molecule's loss from a layer of each inhibitor on Cu₂O(100) with 5.6 bridging OH per nm² (a model of copper's native oxide), by heat", "what_changes": "the inhibitor", "about": "These values are gathered from the members' own records, and the series may have further members that aren't given here. A pair of members is compared in the methods that have both. The methods disagree on it if two put it in opposite orders, each by more than any stated margin, and it's otherwise too close to tell if one is within that margin. Signs are counted likewise. A percentage is null where the mean size is within the margin. Agreement between methods doesn't show that they're right.", "quantities": [{"quantity": "the energy of the fastest reaction's top, from the reactants, in eV", "methods_and_checks": ["Each member is the first loss from one small, full layer, of a molecule from its better-held half (or of the nearest pairs, for a disulfide). A molecule's going back as it came is left out of the losses by heat. Which sorts were searched depends on what lies near those molecules, such as a proton of the face's, so a difference between members may be their packings' doing. A lower path, or another reaction altogether, may exist. Plane-wave PAW DFT on slabs in the DFT code. Learned potentials proposed the structures, r²SCAN+rVV10 converged them, and any other method is a single point on those. Energies have no zero-point terms. The fastest of the searched reactions is taken for each member, by transition-state theory at 250 °C and 10 Pa, so its sort can change along the series. No rate can exceed the gas's collisions with a site. A star marks what is bound to the surface, and an amorphous face is one small patch, whose sites may not be typical. A product can fall back until its by-product leaves, or until a further step uses it up, which is assumed to take a second. An H atom that splits off an arriving molecule on a metal is assumed not to return. This method's transition states missed our check against measurements: r²SCAN+rVV10 put 18 of 19, mostly of small molecules on silicon and metals, lower against the gas than experiments do, and was off by 0.38 eV on average (76% of their mean size, or 3.7 decades in a rate at 250 °C), and rev-vdW-DF2 by 0.30 eV (59%). A second check judged r²SCAN+rVV10's mean errors by pass marks that we fixed beforehand. Its measurements are mostly of small molecules, and its desorptions mostly of weakly bound ones, near 200 K. The 55 free-energy barriers to desorption from metals were 22% off, mostly too high, which passes, but is no better than guessing one value for all (rev-vdW-DF2 was 30% off, mostly too low, and misses). Without Au and Ag r²SCAN+rVV10's error is 32%, which would miss. The 31 on bare oxides and graphite were 18% off, which passes (rev-vdW-DF2 was 29% off, and misses). The 20 prefactors of desorption were 1.5 decades off, mostly too high, which only just passes, but is no better than guessing one value for all. The 16 free-energy barriers to a first reaction on metals were 26% off, mostly too low, which misses (rev-vdW-DF2 was 26% off, mostly too low, and misses). The 14 free-energy barriers to a layer's decomposition on metals were 51% off, mostly too high, which misses, and is no better than guessing one value for all (rev-vdW-DF2 was 50% off, and misses). The worst was four times too high, in a perfect layer that left its fragments no free site, and 3 more layers gave no value. The 10 chances that a precursor reacts at a collision were 4.2 decades off, too high in 8, which misses, and is no better than guessing one value for all (rev-vdW-DF2 was 4.0 decades off, too high in 8, and misses). About half of those references are our estimates from the dose that saturates a face, whereas the calculation is for its best site. The 12 chances that H₂ or CH₄ reacts at a collision with a metal were 1.6 decades off, too high in 12, which passes (rev-vdW-DF2 was 1.0 decades off, too high in 10, and passes). The 43 full layers' densities were 27% off, which misses. On metals the outcome was right for 42 of 43 molecules that react on heating, and 18 of 27 that leave whole, which misses. Another 5 of its slowest cases hadn't ended. No rate was checked for a precursor of Mo, Ru or Hf, on a native oxide, or for any precursor on a layer. These are calculated steps on ideal slabs, and no forecast of whether or where a film grows, even where the methods agree. A rule that we built on such steps called 22 of 50 published cases of selective deposition rightly (44%), where always saying “no selectivity” gets 25."], "members": [{"member": "BuSH [butanethiol]", "note": "C₄H₉S* → C₄H₈ + SH*.", "r²SCAN+rVV10": 2.48, "rev-vdW-DF2": 2.46, "optB88-vdW": 2.52, "HSE06-D3(BJ)": 2.95}, {"member": "EtOH [ethanol]", "note": "C₂H₅O* → C₂H₄ + OH*.", "r²SCAN+rVV10": 2.42, "rev-vdW-DF2": 2.44, "optB88-vdW": 2.49, "HSE06-D3(BJ)": 3.1}, {"member": "Hacac [acetylacetone (enol)]", "note": "C₅H₇O₂* + H* → Hacac. Its saddle is very loose, or another motion's. In r²SCAN+rVV10 its products lie 1.17 eV above that top, which can matter more to its rate.", "r²SCAN+rVV10": 1.87, "rev-vdW-DF2": 1.81, "optB88-vdW": 1.86, "HSE06-D3(BJ)": 2.37}, {"member": "SiMe₂(NMe₂)₂ [bis(dimethylamino)dimethylsilane]", "note": "C₄H₁₂NOSi* + H* → C₄H₁₃NOSi. A stretch of its way has no located saddle, and a higher one may lie there. Its saddle is very loose, or another motion's. In r²SCAN+rVV10 its products lie 1.62 eV above that top, which can matter more to its rate.", "r²SCAN+rVV10": 1.94, "rev-vdW-DF2": 1.99, "optB88-vdW": 2.07, "HSE06-D3(BJ)": 2.63}, {"member": "SiMe₃(NMe₂) [(dimethylamino)trimethylsilane]", "note": "C₃H₉OSi* + H* → C₃H₁₀OSi. Another proposed path, which might be lower, came to nothing in DFT. Its top has no imaginary vibration among the atoms that were moved, so it's very flat, or needs more of the face to move. In r²SCAN+rVV10 its products lie 1.16 eV above that top, which can matter more to its rate.", "r²SCAN+rVV10": 1.89, "rev-vdW-DF2": 1.85, "optB88-vdW": 1.92, "HSE06-D3(BJ)": 2.23}, {"member": "aniline", "note": "C₆H₆N* + H* → aniline. A stretch of its way has no located saddle, and a higher one may lie there. In r²SCAN+rVV10 its products lie 1.75 eV above that top, which can matter more to its rate. The step C₆H₆N* + H* → aniline uses up a cell's 2 remaining acidic H, so by itself it can take at most 2 of its 6 molecules, and only thins the layer.", "r²SCAN+rVV10": 1.44, "rev-vdW-DF2": 1.34, "optB88-vdW": 1.39, "HSE06-D3(BJ)": 2.06}, {"member": "hexyne [3-hexyne]", "note": "C₆H₁₁O* + H* → C₆H₁₂O. In r²SCAN+rVV10 its products lie 1.48 eV above that top, which can matter more to its rate. The C₆H₁₂O that leaves is the enol. The ketone wasn't searched, and may leave sooner.", "r²SCAN+rVV10": 1.47, "rev-vdW-DF2": 1.42, "optB88-vdW": 1.44, "HSE06-D3(BJ)": 1.59}], "agreement": {"margin": 0.03, "all methods": {"on_each_member's_sign": {"agree": 7, "disagree": 0}, "on_each_pair's_order": {"agree": 18, "disagree": 3}}, "rev-vdW-DF2 against r²SCAN+rVV10": {"on_each_member's_sign": {"agree": 7, "disagree": 0}, "on_each_pair's_order": {"agree": 18, "disagree": 0, "too_close_to_tell": 3}, "mean_difference": -0.0286, "mean_absolute_difference_as_percent_of_the_mean_size": 2.5, "mean_absolute_difference_in_changes_between_members_as_percent_of_their_mean_size": 12.6}, "optB88-vdW against r²SCAN+rVV10": {"on_each_member's_sign": {"agree": 7, "disagree": 0}, "on_each_pair's_order": {"agree": 18, "disagree": 0, "too_close_to_tell": 3}, "mean_difference": 0.0257, "mean_absolute_difference_as_percent_of_the_mean_size": 2.7, "mean_absolute_difference_in_changes_between_members_as_percent_of_their_mean_size": 15.5}, "HSE06-D3(BJ) against r²SCAN+rVV10": {"on_each_member's_sign": {"agree": 7, "disagree": 0}, "on_each_pair's_order": {"agree": 18, "disagree": 1, "too_close_to_tell": 2}, "mean_difference": 0.489, "mean_absolute_difference_as_percent_of_the_mean_size": 25.3, "mean_absolute_difference_in_changes_between_members_as_percent_of_their_mean_size": 49.9}}}, {"quantity": "the fastest reaction's effective free-energy barrier G at 250 °C, in eV, such that its rate for a site is (kT/h) exp(−G/kT)", "methods_and_checks": ["Each member is the first loss from one small, full layer, of a molecule from its better-held half (or of the nearest pairs, for a disulfide). A molecule's going back as it came is left out of the losses by heat. Which sorts were searched depends on what lies near those molecules, such as a proton of the face's, so a difference between members may be their packings' doing. A lower path, or another reaction altogether, may exist. Plane-wave PAW DFT on slabs in the DFT code. Learned potentials proposed the structures, r²SCAN+rVV10 converged them, and any other method is a single point on those. Energies have no zero-point terms. The fastest of the searched reactions is taken for each member, by transition-state theory at 250 °C and 10 Pa, so its sort can change along the series. No rate can exceed the gas's collisions with a site. A star marks what is bound to the surface, and an amorphous face is one small patch, whose sites may not be typical. A product can fall back until its by-product leaves, or until a further step uses it up, which is assumed to take a second. An H atom that splits off an arriving molecule on a metal is assumed not to return. This method's transition states missed our check against measurements: r²SCAN+rVV10 put 18 of 19, mostly of small molecules on silicon and metals, lower against the gas than experiments do, and was off by 0.38 eV on average (76% of their mean size, or 3.7 decades in a rate at 250 °C), and rev-vdW-DF2 by 0.30 eV (59%). A second check judged r²SCAN+rVV10's mean errors by pass marks that we fixed beforehand. Its measurements are mostly of small molecules, and its desorptions mostly of weakly bound ones, near 200 K. The 55 free-energy barriers to desorption from metals were 22% off, mostly too high, which passes, but is no better than guessing one value for all (rev-vdW-DF2 was 30% off, mostly too low, and misses). Without Au and Ag r²SCAN+rVV10's error is 32%, which would miss. The 31 on bare oxides and graphite were 18% off, which passes (rev-vdW-DF2 was 29% off, and misses). The 20 prefactors of desorption were 1.5 decades off, mostly too high, which only just passes, but is no better than guessing one value for all. The 16 free-energy barriers to a first reaction on metals were 26% off, mostly too low, which misses (rev-vdW-DF2 was 26% off, mostly too low, and misses). The 14 free-energy barriers to a layer's decomposition on metals were 51% off, mostly too high, which misses, and is no better than guessing one value for all (rev-vdW-DF2 was 50% off, and misses). The worst was four times too high, in a perfect layer that left its fragments no free site, and 3 more layers gave no value. The 10 chances that a precursor reacts at a collision were 4.2 decades off, too high in 8, which misses, and is no better than guessing one value for all (rev-vdW-DF2 was 4.0 decades off, too high in 8, and misses). About half of those references are our estimates from the dose that saturates a face, whereas the calculation is for its best site. The 12 chances that H₂ or CH₄ reacts at a collision with a metal were 1.6 decades off, too high in 12, which passes (rev-vdW-DF2 was 1.0 decades off, too high in 10, and passes). The 43 full layers' densities were 27% off, which misses. On metals the outcome was right for 42 of 43 molecules that react on heating, and 18 of 27 that leave whole, which misses. Another 5 of its slowest cases hadn't ended. No rate was checked for a precursor of Mo, Ru or Hf, on a native oxide, or for any precursor on a layer. These are calculated steps on ideal slabs, and no forecast of whether or where a film grows, even where the methods agree. A rule that we built on such steps called 22 of 50 published cases of selective deposition rightly (44%), where always saying “no selectivity” gets 25."], "members": [{"member": "BuSH [butanethiol]", "note": "C₄H₉S* → C₄H₈ + SH*. In r²SCAN+rVV10 that rate is 10^-9.5 s⁻¹.", "r²SCAN+rVV10": 2.34, "rev-vdW-DF2": 2.32, "optB88-vdW": 2.38, "HSE06-D3(BJ)": 2.81}, {"member": "EtOH [ethanol]", "note": "C₂H₅O* → C₂H₄ + OH*. In r²SCAN+rVV10 that rate is 10^-8.3 s⁻¹.", "r²SCAN+rVV10": 2.22, "rev-vdW-DF2": 2.24, "optB88-vdW": 2.29, "HSE06-D3(BJ)": 2.9}, {"member": "Hacac [acetylacetone (enol)]", "note": "C₅H₇O₂* + H* → Hacac. Its saddle is very loose, or another motion's. In r²SCAN+rVV10 its products lie 1.17 eV above that top, which can matter more to its rate. In r²SCAN+rVV10 that rate is 10^-9.6 s⁻¹.", "r²SCAN+rVV10": 2.34, "rev-vdW-DF2": 2.02, "optB88-vdW": 2.37, "HSE06-D3(BJ)": 3.1}, {"member": "SiMe₂(NMe₂)₂ [bis(dimethylamino)dimethylsilane]", "note": "C₄H₁₂NOSi* + H* → C₄H₁₃NOSi. A stretch of its way has no located saddle, and a higher one may lie there. Its saddle is very loose, or another motion's. In r²SCAN+rVV10 its products lie 1.62 eV above that top, which can matter more to its rate. In r²SCAN+rVV10 that rate is 10^-13.9 s⁻¹.", "r²SCAN+rVV10": 2.8, "rev-vdW-DF2": 2.45, "optB88-vdW": 2.77, "HSE06-D3(BJ)": 3.7}, {"member": "SiMe₃(NMe₂) [(dimethylamino)trimethylsilane]", "note": "C₃H₉OSi* + H* → C₃H₁₀OSi. Another proposed path, which might be lower, came to nothing in DFT. Its top has no imaginary vibration among the atoms that were moved, so it's very flat, or needs more of the face to move. In r²SCAN+rVV10 its products lie 1.16 eV above that top, which can matter more to its rate. In r²SCAN+rVV10 that rate is 10^-9.3 s⁻¹.", "r²SCAN+rVV10": 2.32, "rev-vdW-DF2": 2.02, "optB88-vdW": 2.34, "HSE06-D3(BJ)": 3.07}, {"member": "aniline", "note": "C₆H₆N* + H* → aniline. A stretch of its way has no located saddle, and a higher one may lie there. In r²SCAN+rVV10 its products lie 1.75 eV above that top, which can matter more to its rate. In r²SCAN+rVV10 that rate is 10^-11.4 s⁻¹. The step C₆H₆N* + H* → aniline uses up a cell's 2 remaining acidic H, so by itself it can take at most 2 of its 6 molecules, and only thins the layer.", "r²SCAN+rVV10": 2.54, "rev-vdW-DF2": 2.23, "optB88-vdW": 2.51, "HSE06-D3(BJ)": 3.42}, {"member": "hexyne [3-hexyne]", "note": "C₆H₁₁O* + H* → C₆H₁₂O. In r²SCAN+rVV10 its products lie 1.48 eV above that top, which can matter more to its rate. In r²SCAN+rVV10 that rate is 10^-8.5 s⁻¹. The C₆H₁₂O that leaves is the enol. The ketone wasn't searched, and may leave sooner.", "r²SCAN+rVV10": 2.23, "rev-vdW-DF2": 1.9, "optB88-vdW": 2.24, "HSE06-D3(BJ)": 2.4}], "agreement": {"margin": 0.05, "all methods": {"on_each_member's_sign": {"agree": 7, "disagree": 0}, "on_each_pair's_order": {"agree": 12, "disagree": 6, "too_close_to_tell": 3}}, "rev-vdW-DF2 against r²SCAN+rVV10": {"on_each_member's_sign": {"agree": 7, "disagree": 0}, "on_each_pair's_order": {"agree": 13, "disagree": 3, "too_close_to_tell": 5}, "mean_difference": -0.23, "mean_absolute_difference_as_percent_of_the_mean_size": 9.8, "mean_absolute_difference_in_changes_between_members_as_percent_of_their_mean_size": 73.5}, "optB88-vdW against r²SCAN+rVV10": {"on_each_member's_sign": {"agree": 7, "disagree": 0}, "on_each_pair's_order": {"agree": 16, "disagree": 0, "too_close_to_tell": 5}, "mean_difference": 0.0157, "mean_absolute_difference_as_percent_of_the_mean_size": 1.4, "mean_absolute_difference_in_changes_between_members_as_percent_of_their_mean_size": 19.3}, "HSE06-D3(BJ) against r²SCAN+rVV10": {"on_each_member's_sign": {"agree": 7, "disagree": 0}, "on_each_pair's_order": {"agree": 16, "disagree": 1, "too_close_to_tell": 4}, "mean_difference": 0.659, "mean_absolute_difference_as_percent_of_the_mean_size": 27.5, "mean_absolute_difference_in_changes_between_members_as_percent_of_their_mean_size": 129.8}}}]}